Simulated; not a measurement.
{"formula": "C12H12CuN12", "space_group": "C2/c", "property": "relaxed structure and formation energy", "method": {"name": "r²SCAN+rVV10", "program": "dft", "known_error": "On molecular and organic crystals with hydrogen in our tests, none with a Hubbard U, it put 14 formation energies 0.1 eV per atom below their measured enthalpies, and made volumes 5% too small, on average. Its competing phases and elements may have used any of our builds. Put on one zero, their energies agreed within 0.13 meV per atom in nine of ten, but about one magnetic run in fifty ended in another state."}, "notes": ["The hull is built from a list of measured and predicted phases of these elements, in the same method. Most of those were relaxed by a learned potential and then loosely by DFT, which in a few left the potential's cell as it was.", "In our tests the cohesive energies of 22 transition metals missed by 0.4 eV per atom on average, and a compound carries its elements' errors in proportion.", "The formation energy leaves out zero-point energy, which matters with so much hydrogen.", "An organic compound can lie far above the hull and still keep, since its bonds change only over high barriers.", "The groups are judged by their atoms' distances, and leave out bonds to metals.", "A label such as C1 counts that element's sites, in the structure's order.", "The formation energy is relative to fcc Cu, graphite, N₂ molecules and H₂ molecules.", "Our list of phases has no other structure of this formula, so none was compared.", "r²SCAN makes azides too stable beside N₂. In our tests without dispersion, 11 metal azides all came out below their measured formation enthalpies (Gray and Waddington, 1956, Proc. R. Soc. Lond. A 235, 106), by 0.5 to 1.1 eV for each N₃ group. So an azide can seem stable though the real one would release energy by giving off N₂.", "Its gap is called direct or indirect in the zone of the magnetic cell, which is twice as large as the crystal's primitive cell and folds its bands.", "Without a U, the gap in r²SCAN+rVV10 of a compound with moments on an open d shell can be several times too narrow.", "r²SCAN+rVV10 can choose the wrong magnetic order, or give one to a crystal that really has none."], "caution": "Some of these results are doubtful; see the notes after them.", "structure": {"cell": {"a": 23.596, "b": 3.89, "c": 15.502, "beta": 94.4}, "sites": [["Cu", "4e", 0, 0.5036, 0.25], ["C", "8f", 0.0893, -0.1532, 0.6543], ["C", "8f", 0.1245, 0.3586, 0.2737], ["C", "8f", 0.1786, 0.1329, 0.6103], ["C", "8f", 0.1982, 0.1183, 0.966], ["C", "8f", 0.2148, 0.0735, 0.0535], ["C", "8f", 0.2333, 0.2935, 0.9129], ["N", "8f", 0.0248, 0.3194, 0.8633], ["N", "8f", 0.0453, 0.4776, 0.9237], ["N", "8f", 0.066, 0.6214, 0.9834], ["N", "8f", 0.0754, 0.3359, 0.2224], ["N", "8f", 0.1443, -0.0735, 0.6656], ["N", "8f", 0.1676, 0.2026, 0.2415], ["H", "8f", 0.0613, -0.0711, 0.5998], ["H", "8f", 0.128, 0.4914, 0.3349], ["H", "8f", 0.1489, 0.2931, 0.5709], ["H", "8f", 0.158, 0.0117, 0.9398], ["H", "8f", 0.2054, 0.2934, 0.6542], ["H", "8f", 0.2209, 0.3252, 0.8446]], "relaxed_in": "r²SCAN+rVV10", "before_relaxation": {"source": "a measured one from the Crystallography Open Database", "space_group": "C2/c", "cell": {"a": 24.491, "b": 4.342, "c": 14.208, "beta": 101.12}, "sites": [["Cu", "4e", 0, 0.1257, 0.25], ["C", "8f", 0.088, 0.0419, 0.6377], ["C", "8f", 0.1259, 0.2588, 0.2487], ["C", "8f", 0.1744, 0.1858, 0.5702], ["C", "8f", 0.2022, 0.1492, 0.9377], ["C", "8f", 0.2133, 0.0385, 0.0334], ["C", "8f", 0.2383, 0.3568, 0.9047], ["N", "8f", 0.0303, 0.4852, 0.8215], ["N", "8f", 0.044, 0.4015, 0.8964], ["N", "8f", 0.0576, 0.3197, 0.9701], ["N", "8f", 0.0771, 0.1357, 0.2093], ["N", "8f", 0.1411, 0.0173, 0.6375], ["N", "8f", 0.1663, 0.1735, 0.2078], ["H", "8f", 0.058, 0.1807, 0.5889], ["H", "8f", 0.1313, 0.4163, 0.3094], ["H", "8f", 0.1455, 0.2827, 0.5095], ["H", "8f", 0.1649, 0.0711, 0.8889], ["H", "8f", 0.1988, 0.3702, 0.6098], ["H", "8f", 0.2291, 0.4383, 0.8308]]}}, "values": {"formation_energy_eV_per_atom": 0.119, "energy_above_hull_meV_per_atom": 306, "cohesive_energy_eV_per_atom": 4.81, "band_gap_eV": 1.21, "gap_is_direct": true, "least_direct_gap_eV": 1.21, "density_g_per_cm3": 1.82, "volume_Å3_per_atom": 9.59, "magnetic_order": "antiferromagnetic", "kind_of_order_is_decided_in_this_method": true, "net_moment_μB_per_formula_unit": 0.0, "covalent_groups_of_non_metals_per_formula_unit": {"C12H12N6": 1, "N3": 2}, "dimensions_of_bonding": 1, "is_polar": false, "nearest_neighbours_Å": {"C–H": 1.08, "N–N": 1.16, "C–N": 1.32, "C–C": 1.39, "Cu–N": 1.93}, "neighbours": {"Cu": "4 N (2 at 1.93 and 2 at 1.97 Å) [CuN₄, with angles of 96, 98, 138 and 141°]", "C1 and C2": "1 H at 1.08 Å and 2 N at 1.32 to 1.36 Å (N–C–N 109 to 113°)", "C3": "2 H at 1.09 Å (110° apart), 1 N at 1.46 Å and 1 C at 1.51 Å (N–C–C 114°)", "C4 and C6": "1 H at 1.08 to 1.09 Å and 2 C at 1.39 Å (C–C–C 120°)", "C5": "3 C (2 at 1.39 and 1 at 1.51 Å)", "N1": "1 N at 1.19 Å and 1 Cu at 1.93 Å (N–N–Cu 127°)", "N2": "2 N at 1.16 and 1.19 Å (178° apart)", "N3": "1 N at 1.16 Å", "N4": "2 C at 1.33 and 1.36 Å (104° apart) and 1 Cu at 1.97 Å", "N5": "2 C at 1.33 and 1.46 Å and 1 N at 1.36 Å", "N6": "1 C at 1.32 Å and 1 N at 1.36 Å (C–N–N 103°)", "H1, H2, H3, H4, H5 and H6": "1 C at 1.08 to 1.09 Å"}, "shortest_distances_of_other_pairs_Å": {"Cu–Cu": 3.89}, "lowest_mixture_of_other_formulas": [{"formula": "C3H6N6", "space_group": "P2_1/c", "share_of_atoms": 0.811, "formation_energy_eV_per_atom": -0.23}, {"formula": "C", "share_of_atoms": 0.162}, {"formula": "Cu", "share_of_atoms": 0.027}], "energy_above_that_mixture_meV_per_atom": 306}, "measured": ["The calculation began from the structure of COD 4331191 (Inorganic Chemistry, 2012, doi:10.1021/ic302066e)."], "notes_on_the_results": {"notes": ["DFT reaches this structure both by itself and after a learned potential has taken the relaxation's first steps. No distortion of lower symmetry was looked for, except any that an order of spins or orbitals brings, so the crystal may be unstable against one.", "The crystal's relaxation moved far from the starting structure.", "Its cell's b ends 10% shorter than in the measured structure from which it began. The calculation leaves out thermal and zero-point expansion.", "The strongest bonds, judged by their lengths, form chains, and the shortest contact between those is H–H at 2.30 Å. Between atoms other than H it is N–N at 3.11 Å."]}, "run_times": {"relaxation_and_ground_state": ["The learned potential PET-MAD, first guess at the structure, which DFT may not use (74 atoms): 48 s on 4 vCPUs (AMD EPYC).", "r²SCAN+rVV10 single point, 20 runs: from 9 s (74 atoms, 10 k-points, light settings) to 70 s (148 atoms, 30 k-points, spin-polarised, light settings) on 16 vCPUs, summing to 8.8 min.", "r²SCAN+rVV10 relaxation, 10 runs (spin-polarised): from 18 s (74 atoms, 20 k-points, 2 steps) to 5.1 min (148 atoms, 18 k-points, 23 steps) on 16 vCPUs (AMD EPYC), summing to 15 min.", "r²SCAN+rVV10 single point with band energies, 2 runs (148 atoms, 40 k-points, spin-polarised): 3.1 min (bands at 41 k-points) and 3.6 min (bands at 38 k-points) on 16 vCPUs (AMD EPYC).", "Together these used 8.1 vCPU-hours."]}}